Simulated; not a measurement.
{"formula": "Sc5Cu4Ga", "space_group": "P4/mmm", "property": "orbital make-up of the electronic states", "method": {"name": "r²SCAN, with Löwdin's projections of the states", "program": "our DFT code", "known_error": "In our tests on 61 crystals, our DFT code and VASP agreed within 0.05 eV on a centre and 1 point on a share nine times in ten, but another choice of orbitals often changes a share by 10 to 60% of itself, and typically moves a centre by 0.1 eV, or by 0.3 for an early metal's d and 0.7 for a metal's p."}, "notes": ["Our DFT code projects the states on free atoms' orbitals, made orthogonal by Löwdin's method, and our own script averages over energy, so counts and shares are approximate.", "A shell's centre is the mean energy of the middle 80% of its filled states, over all its element's atoms, and its marks are the means around their 10% and 90% points. Its count includes its share of the bonds, so a formally empty shell has one too.", "Energies are from the Fermi level, and states are counted down to −12 eV, or −17 for Sc 3d, Ga 4s and Ga 4p. A shell may have gaps between its marks, so its centre is a mean and needn't be a level. Weight in a distant band can pull a mark far out, and the centre too.", "Densities of states are of both spins, and are converged to about 5%, except beside narrow peaks and in dips. Those at the Fermi level are averaged over about 0.1 eV, so beside a steep edge they take in its tail.", "The rest of the states lies in shells that aren't named, such as most elements' outer s, or in no orbital, as between the atoms. Most metals' empty p shells aren't projected on, so their neighbours' counts and shares take in part of that weight.", "The d shell of Sc is wide enough to take in part of the neighbours' states, so its weight in the filled states and at the Fermi level can be too high."], "structure": {"cell": {"a": 3.245, "c": 16.434}, "sites": [["Sc", "1a", 0, 0, 0], ["Sc", "2g", 0, 0, 0.1971], ["Sc", "2g", 0, 0, 0.3932], ["Cu", "2h", 0.5, 0.5, 0.0972], ["Cu", "2h", 0.5, 0.5, 0.2964], ["Ga", "1d", 0.5, 0.5, 0.5]], "relaxed_in": "r²SCAN", "starting_structure": "a calculated one from the Alexandria database"}, "values": {"filled_shells": {"Sc 3d": {"electrons_per_atom": 1.9, "centre_eV": -1.91, "lower_mark_eV": -4.3, "upper_mark_eV": -0.3}, "Cu 3d": {"electrons_per_atom": 9.7, "centre_eV": -3.36, "lower_mark_eV": -3.8, "upper_mark_eV": -2.8}, "Ga 4s": {"electrons_per_atom": 1.2, "centre_eV": -6.57, "lower_mark_eV": -8.5, "upper_mark_eV": -3.3}, "Ga 4p": {"electrons_per_atom": 2.6, "centre_eV": -2.46, "lower_mark_eV": -5.9, "upper_mark_eV": -0.7}}, "states_at_the_fermi_level_per_eV_per_atom": 0.67, "mean_states_per_eV_per_atom_in_ranges_from_the_fermi_level": {"−1.5 to 0 eV": 0.59, "−0.3 to 0 eV": 0.64, "0 to 0.3 eV": 0.63, "0 to 1.5 eV": 0.87}, "shares_at_the_fermi_level_percent": {"Sc 3d": 63, "Cu 3d": 7, "Ga 4p": 5, "the rest": 25}, "states_at_the_fermi_level_per_eV_per_atom_of_its_element": {"Sc 3d": 0.84, "Cu 3d": 0.11, "Ga 4s": 0.021, "Ga 4p": 0.3}}, "ground_state": {"method": "r²SCAN", "program": "our DFT code", "energy_above_hull_meV_per_atom": 10, "magnetic_order": "none"}, "notes_on_the_results": {"notes": ["Within 1.5 eV of the Fermi level the density of states, per eV and atom and averaged over about 0.1 eV, is highest (1.56) at +0.65 eV. It stays above half of that from +0.38 to +0.78 eV. Within 1.5 eV of the Fermi level it is lowest (0.37) at +0.95 eV."]}, "run_times": {"this_property": ["Our DFT code, r²SCAN single point with density of states (10 atoms, 363 k-points, 1,600-point k-mesh for the density of states): 10 s on 16 vCPUs (AMD EPYC)."]}}